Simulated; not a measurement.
{"formula": "MgZn2(AsO4)2", "space_group": "P2_1/c", "property": "point defect", "of": {"defect": "Zn vacancy"}, "method": {"name": "HSE06 supercell at one k-point, with the atoms held where r²SCAN left them after a search in PBEsol, and corrected for its size", "program": "VASP 6.6.1, with our DFT code for the band gap and the permittivities, and pydefect 0.10.1 for the correction", "known_error": "This sort of defect wasn't checked systematically, but donors' levels deeper than 0.1 eV were 0.3 eV from measured ones on average, and anion vacancies' 0.5 eV; it binds localised holes less deeply than our study in r²SCAN, by up to 2 eV in the widest gaps."}, "notes": ["Charges from +2 to −2 were calculated, in a supercell of 78 atoms whose images lie 9.9 Å apart. There, at one mean-value k-point, away from Γ, VASP relaxed 52 defect structures with PBEsol, and then, with r²SCAN, the best at each charge that the defect held. A relaxation stops, often at its first step in the second functional, once it is predicted to gain under 4 meV more in the first or 8 meV in the second, and that gain is counted. One that runs out of steps may have up to 50 meV left. The size correction (after Kumagai and Oba) uses a static permittivity of 6.4 to 8.3 by axis.", "At a charge of 0 or above, the vacancy's holes can bond the anions around it in many ways. So further starting structures brought those anions together, or moved one towards the empty site. The most promising new structures, if any, were also relaxed in r²SCAN, and count where it finds them clearly lower. A still lower one isn't ruled out.", "Only the nearest neighbours are listed, so longer bonds may be left out.", "The remaining notes are on the crystal's structure and ground state.", "The gap in r²SCAN is typically 20 to 30% too narrow, by our tests."], "caution": "Some of these results are doubtful; see the notes after them.", "structure": {"cell": {"a": 5.296, "b": 8.401, "c": 8.871, "beta": 119.76}, "sites": [["Mg", "2a", 0, 0, 0], ["Zn", "4e", 0.0175, 0.1388, 0.6127], ["As", "4e", 0.3536, 0.6939, 0.3062], ["O", "4e", 0.1762, 0.6278, 0.7436], ["O", "4e", 0.2132, 0.5668, 0.1357], ["O", "4e", 0.2753, 0.6365, 0.4595], ["O", "4e", 0.2847, 0.1982, 0.1155]], "relaxed_in": "r²SCAN", "starting_structure": "a calculated one from the Materials Project"}, "values": {"host_band_gap_eV": 4.89, "stable_charges": [2, 1, 0, -2], "further_charges_may_be_stable": true, "transition_levels": [{"charges": "+2/+1", "above_valence_band_eV": 0.95, "below_conduction_band_eV": 3.94}, {"charges": "+1/0", "above_valence_band_eV": 1.07, "below_conduction_band_eV": 3.82}, {"charges": "0/-2", "above_valence_band_eV": 1.89, "below_conduction_band_eV": 3.0}]}, "ground_state": {"method": "r²SCAN", "program": "our DFT code", "energy_above_hull_meV_per_atom": 0, "magnetic_order": "none"}, "notes_on_the_results": {"notes": ["VASP then ran HSE06 on five of the defect's structures and on the perfect cell, with the atoms held. Those are the states that were stable in r²SCAN or might become so, and the hybrid hasn't tested any other charge. The valence-band top is the perfect cell's highest level, moved by r²SCAN's step from its k-point to the true top, and the gap of 4.9 eV is HSE06's by our DFT code.", "As the Fermi level rises through the gap, the defect's charge goes from +2 to +1, then 0, then −2. (+2/+1) lies 0.95 eV above the valence-band top and 3.94 eV below the conduction-band bottom. (+1/0) lies 1.07 eV above the valence-band top and 3.82 eV below the conduction-band bottom. (0/−2) lies 1.89 eV above the valence-band top and 3.00 eV below the conduction-band bottom. It takes more than one electron at once (negative U), and there the charge −1 lies 0.27 eV higher.", "Counting from the valence-band top, the study from r²SCAN's energies, in the same gap, has (+2/+1) at 0.92 eV; (+1/0) at 1.03 eV; (0/−1) unsettled at 1.27 eV; (−1/−2) at 2.32 eV. That study's energy at a charge of −1 isn't plain r²SCAN's, whose self-interaction tends to spread a carrier. The trapped hole's energy is taken from its orbital, as calculated in the same structure without that carrier.", "At a charge of −2, its 5 nearest O (at first 1.96 to 2.32 Å away) move by up to 0.2 Å outwards. At a charge of 0, one O atom nearby moves 1.4 Å, and then has 1 O at 1.50 Å and 1 As at 1.79 Å, while one other O atom moves 1.3 Å towards the site. At a charge of +1, with one unpaired electron and 72% of the atoms' spin on one O, one O atom nearby moves 2.1 Å, and then has 1 O at 1.35 Å, while one other O atom moves 1.9 Å towards the site. At a charge of +2, one O atom nearby moves 2.2 Å, into the empty site, and then has 2 O at 1.40 to 1.51 Å, while one other O atom moves 1.9 Å towards the site.", "At a charge of +1, HSE06 leaves a force of 1.5 eV/Å, net of any in the perfect cell, on an atom, so that state might gain up to some tenths of an eV by relaxing. With self-interaction taken out, the study in r²SCAN traps a hole 2.32 eV from the valence-band top, at a charge of −1. Methods can differ by half an eV or more on such a carrier, even on one structure.", "The study in r²SCAN has these doubts, which the hybrid hasn't tested. With the Fermi level at the valence-band top, Mg on Zn's site and a distant vacancy of Mg together cost 1.6 eV less, so there this vacancy may turn into such a pair.", "The charge +1 is stable by only 0.06 eV, which is within this method's error, so it may not be stable at all. In the study in r²SCAN, the last hole at a charge of +2 is bound hardly more deeply, if at all, than one that traps itself in the perfect crystal, which gains 0.83 eV with its self-interaction avoided. So it may belong or pass to the host, and that charge may not be stable. HSE06 often makes so wide a gap too narrow, by a few tenths of an eV or, in the widest, by over 2 eV, so levels may lie further from one edge or both than is given, and one just inside the true gap may be missed."]}, "run_times": {"this_property": ["Our DFT code, r²SCAN single point (26 atoms, 36 k-points): 28 s on 4 vCPUs (Intel Xeon).", "Our DFT code, HSE06 single point with band energies (26 atoms, 20 k-points, bands at 4 k-points): 2.4 min on 16 vCPUs (Intel Xeon).", "Our DFT code, r²SCAN single point with band energies (26 atoms, 60 k-points, bands at 4 k-points): 6 s on 16 vCPUs (AMD EPYC).", "Our DFT code, r²SCAN DFPT Γ-point phonons, permittivity and Born charges with their ground state (26 atoms, 36 k-points, further k-points of its own for the field's response): 1.9 min on 16 vCPUs (Intel Xeon).", "pydefect, finite-size charge corrections, 52 runs: 2 to 4 s each on 4 vCPUs (AMD EPYC), summing to 2.3 min.", "Its runs, timed or not, include those on the perfect crystal, and the semilocal search for the defect's structures."]}}